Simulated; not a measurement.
{"material": "amorphous SiO₂/largely crystalline HfO₂ with an oxide layer of 75% U and 25% B", "family": "dipole layers between amorphous silica and largely crystalline hafnia", "design": {"dopant": "U", "codopant": "B", "share": 25}, "added_cations_1e14_per_cm2": {"B": 1.81, "U": 5.44}, "method": "Learned potentials made this structure. NEP89 quenched the two films, and PET-MAD relaxed them, and then, with every mass set to 25 u, melted the middle of the stack at 5000 K, held it at 3200 K for 4.5 ps, cooled it to 1400 K in 9 ps and then to 100 K, and relaxed it. r²SCAN at 500 eV (PAW, Γ point, dipole correction) then relaxed it for up to 12 steps, towards 0.12 eV/Å. Atoms tagged 0 stayed where the potentials put them, and those tagged 2 moved as one body. The undoped stacks' and crystalline oxides' values were calculated beforehand in the DFT code, with the same PAW files. A threshold shift is the vacuum step of a blank, which is the same stack with a layer of HfO₂, less this stack's.", "check_against_measurements": "This method missed its check: for six elements, differences between mean shifts were 0.32 V off, where 0.25 was allowed and predicting no change gives 0.44. That supports a large change's direction, and not its size. The other quantities are unchecked. No measured shift was compared for B. No measured shift was compared for U.", "limits": "There is no silicon channel, gate metal or fixed charge, and the layer was put at the interface by hand. The potentials have no explicit long-range electrostatics. PET-MAD's energies favour large dipoles more than r²SCAN's do, so it probably exaggerates differences between layers. The slab's free faces can set its gap. The melt's height is fixed by an assumed volume for each oxide, which the added thickness mostly repeats.", "note": "This is one small glass. Its step scatters from glass to glass by 0.6 to 1.2 V, depending on the layer, so only the mean of many is a prediction. A state's shares are as the DFT code divides it among the atoms, and another division would give other shares.", "zero_of_the_shifts": "The blank only adds HfO₂ to HfO₂, which should shift nothing, yet its vacuum step lies 0.26 ± 0.05 V from that of the stack with no layer, for an unknown cause. So the zero of these shifts is unsure by about that much, and those from the blank were mostly more negative than the measured ones.", "threshold_shift_of_all_cells_V": {"mean": -0.336, "standard_error": 0.064, "cells": 117, "mean_from_the_stack_with_no_layer": -0.076}, "r2SCAN": {"vacuum_step_hafnia_less_silica_eV": -0.621, "slab_gap_eV": 1.083, "highest_filled_state_shares": {"O": 0.95, "Si": 0.0, "Hf": 0.05, "U": 0.0, "B": 0.0}, "lowest_empty_state_shares": {"O": 0.08, "Si": 0.0, "Hf": 0.0, "U": 0.91, "B": 0.0}, "threshold_shift_V": -0.345, "largest_force_left_eV_per_angstrom": 0.182, "dopants": {"B": {"effective_coordination_number": 2.99, "oxygen_bond_angstrom": 1.374, "share_of_its_oxygens_on_Si": 0.8, "share_of_its_oxygens_on_Hf": 0.0}, "U": {"effective_coordination_number": 4.67, "oxygen_bond_angstrom": 2.029, "share_of_its_oxygens_on_Si": 0.19, "share_of_its_oxygens_on_Hf": 0.7}}, "Si_O_Si_bridges": 39, "oxygens_on_one_Si": 18, "O_O_bonds": 0}, "HSE06_on_that_structure": {"vacuum_step_hafnia_less_silica_eV": -0.661, "slab_gap_eV": 2.361}, "structure_from_the_learned_potentials": {"cell_angstrom": [10.5, 10.5, 30.0], "elements": "O Si Si Si O O O Si O O O O O O O Si O O Si Si O O Si O O Si O O Si O Si O Si O Si O O O Si O O O O O Si Si O O O Si O O O O Si O O Si O O O O O Si O Si O Si Si Si O O O O Hf O O O Hf Hf O Hf O Hf Hf O O Hf O O O O Hf O O O O Hf Hf O O O Hf O O Hf O O O O Hf O Hf Hf O O Hf Hf Hf O O O O O O O O O Hf O O Hf Hf Hf Hf O O O O Hf O O O O O O O O U O O U O B O O O O O O U O O U O O U O B O O O U", "tags": "00010101100101010011101101110001011110000001000010010101011110101100010112121211111222221212111212222222112122211212121121221211112122121122211111111111111111111111111111111", "positions_angstrom": [[7.743, 0.365, 5.615], [9.655, 6.299, 8.233], [7.18, 1.645, 6.49], [8.546, 5.188, 10.742], [1.966, 5.513, 5.817], [2.821, 3.769, 9.823], [10.245, 7.582, 7.448], [1.664, 8.873, 10.193], [2.55, 9.084, 11.533], [6.762, 8.245, 5.42], [7.498, 1.3, 8.068], [8.557, 8.531, 12.077], [8.402, 5.485, 7.583], [2.0, 5.324, 15.706], [0.429, 5.288, 8.155], [8.675, 5.125, 13.937], [3.124, 0.401, 6.841], [3.268, 7.054, 7.579], [5.838, 5.022, 13.475], [2.036, 3.454, 11.204], [7.241, 2.085, 11.274], [9.973, 4.476, 5.863], [3.799, 2.033, 13.371], [5.167, 5.942, 12.322], [5.882, 6.712, 7.408], [1.46, 6.401, 11.691], [6.975, 5.524, 10.513], [7.388, 9.982, 10.106], [1.796, 0.036, 7.711], [5.55, 1.588, 6.29], [4.544, 6.226, 8.166], [1.58, 7.235, 10.24], [3.195, 3.532, 8.258], [9.293, 6.33, 9.828], [1.697, 0.177, 18.082], [4.074, 9.97, 16.27], [0.227, 10.067, 18.589], [1.057, 1.199, 8.606], [6.973, 10.341, 8.617], [4.412, 6.795, 5.281], [4.245, 4.676, 7.783], [9.366, 8.758, 5.429], [4.045, 2.17, 8.366], [2.981, 3.172, 12.536], [7.913, 9.271, 6.009], [8.308, 4.665, 6.186], [7.144, 5.593, 5.382], [2.264, 9.379, 8.756], [6.102, 8.012, 11.101], [2.872, 6.86, 6.001], [5.365, 10.351, 8.259], [4.62, 6.411, 9.762], [7.734, 9.245, 7.658], [4.536, 10.442, 10.594], [6.051, 6.814, 5.796], [1.153, 2.094, 11.056], [7.751, 3.126, 6.16], [7.253, 9.16, 11.483], [4.586, 2.969, 17.443], [6.269, 0.772, 20.96], [8.77, 3.673, 14.637], [1.903, 3.441, 7.246], [8.919, 5.142, 12.307], [0.908, 4.65, 6.722], [0.29, 7.205, 12.383], [5.742, 6.445, 10.907], [0.64, 10.018, 6.74], [0.274, 8.526, 6.249], [4.538, 0.976, 7.408], [0.356, 1.048, 10.091], [1.712, 7.989, 5.611], [2.637, 6.409, 12.815], [5.375, 8.546, 18.783], [2.263, 6.014, 22.898], [9.64, 8.053, 13.664], [10.236, 2.519, 22.691], [9.391, 1.036, 16.509], [2.264, 9.515, 22.901], [5.527, 6.032, 20.496], [5.033, 1.247, 16.572], [8.91, 8.253, 20.305], [5.365, 2.852, 19.48], [10.395, 6.11, 19.088], [3.73, 9.513, 24.298], [6.394, 0.77, 23.196], [7.509, 2.522, 22.899], [4.981, 6.02, 22.714], [6.394, 7.768, 23.197], [7.146, 5.74, 14.061], [5.024, 0.767, 24.671], [3.697, 6.658, 20.375], [7.84, 4.27, 24.715], [2.37, 9.75, 14.893], [4.211, 2.191, 14.906], [5.122, 4.9, 18.822], [7.506, 9.52, 22.901], [1.144, 0.768, 21.024], [3.729, 2.513, 24.298], [8.986, 2.519, 24.279], [10.279, 7.769, 24.646], [7.838, 0.771, 24.714], [10.235, 6.018, 22.691], [3.728, 6.014, 24.296], [4.981, 9.519, 22.715], [6.898, 1.773, 16.064], [3.269, 6.52, 14.668], [2.581, 7.763, 24.715], [10.223, 2.634, 19.525], [2.582, 4.264, 24.714], [5.025, 7.765, 24.672], [1.15, 0.764, 23.179], [7.837, 9.573, 18.145], [1.696, 2.604, 20.093], [1.15, 4.264, 23.176], [6.345, 3.648, 12.819], [2.581, 0.763, 24.719], [8.671, 2.426, 20.515], [8.986, 6.018, 24.279], [1.875, 6.15, 20.182], [6.125, 4.162, 21.055], [10.28, 4.265, 24.647], [7.044, 4.558, 16.66], [10.277, 0.768, 24.647], [5.025, 4.267, 24.673], [1.368, 4.402, 21.087], [4.982, 2.52, 22.715], [9.854, 4.145, 17.09], [1.428, 0.014, 16.472], [10.445, 9.683, 20.59], [0.948, 7.795, 21.015], [2.264, 2.512, 22.901], [3.764, 8.332, 17.597], [1.149, 7.765, 23.177], [8.985, 9.518, 24.279], [5.147, 4.83, 16.847], [7.508, 6.019, 22.9], [8.836, 4.467, 21.053], [0.473, 9.361, 14.384], [7.84, 7.768, 24.713], [6.394, 4.269, 23.197], [10.235, 9.518, 22.691], [10.155, 7.798, 16.873], [3.668, 2.648, 20.273], [6.533, 7.695, 21.121], [0.433, 9.946, 10.448], [1.173, 4.808, 11.43], [8.755, 3.676, 10.194], [8.461, 9.05, 15.13], [0.834, 5.754, 17.304], [9.592, 6.257, 14.62], [2.008, 1.696, 18.333], [8.347, 2.987, 16.669], [1.846, 4.556, 18.561], [8.421, 2.415, 10.603], [4.516, 6.705, 16.509], [5.141, 1.707, 12.434], [6.432, 9.926, 12.646], [4.715, 4.954, 14.642], [8.779, 0.363, 20.529], [3.986, 8.591, 13.814], [4.408, 9.62, 12.167], [3.012, 0.582, 13.372], [5.563, 0.86, 18.504], [8.83, 6.338, 20.69], [2.408, 7.963, 15.778], [9.29, 1.406, 10.299], [9.634, 9.612, 16.6], [7.548, 2.68, 18.876], [6.26, 2.468, 12.145], [2.18, 7.057, 18.226], [7.44, 6.05, 19.399], [2.758, 9.659, 18.692], [6.735, 9.827, 19.695]]}, "structure_after_r2SCAN": {"cell_angstrom": [10.5, 10.5, 30.0], "elements": "O Si Si Si O O O Si O O O O O O O Si O O Si Si O O Si O O Si O O Si O Si O Si O Si O O O Si O O O O O Si Si O O O Si O O O O Si O O Si O O O O O Si O Si O Si Si Si O O O O Hf O O O Hf Hf O Hf O Hf Hf O O Hf O O O O Hf O O O O Hf Hf O O O Hf O O Hf O O O O Hf O Hf Hf O O Hf Hf Hf O O O O O O O O O Hf O O Hf Hf Hf Hf O O O O Hf O O O O O O O O U O O U O B O O O O O O U O O U O O U O B O O O U", "tags": "00010101100101010011101101110001011110000001000010010101011110101100010112121211111222221212111212222222112122211212121121221211112122121122211111111111111111111111111111111", "positions_angstrom": [[7.743, 0.365, 5.615], [9.655, 6.299, 8.233], [7.18, 1.645, 6.49], [8.601, 5.43, 10.832], [1.966, 5.513, 5.817], [2.796, 3.926, 9.775], [10.245, 7.582, 7.448], [1.712, 9.016, 10.234], [2.803, 9.232, 11.404], [6.762, 8.245, 5.42], [7.498, 1.3, 8.068], [8.604, 8.645, 12.052], [8.402, 5.485, 7.583], [1.928, 5.951, 15.625], [0.429, 5.288, 8.155], [8.65, 5.713, 13.976], [3.124, 0.401, 6.841], [3.268, 7.054, 7.579], [5.846, 5.401, 13.53], [2.032, 3.701, 11.174], [7.409, 2.347, 11.565], [9.973, 4.476, 5.863], [3.828, 2.424, 13.347], [5.132, 6.087, 12.268], [5.882, 6.712, 7.408], [1.484, 6.633, 11.799], [7.037, 5.76, 10.576], [7.453, 10.08, 10.098], [1.796, 0.036, 7.711], [5.55, 1.588, 6.29], [4.544, 6.226, 8.166], [1.504, 7.411, 10.337], [3.195, 3.532, 8.258], [9.34, 6.467, 9.815], [1.661, 1.034, 17.906], [4.059, 10.591, 16.248], [0.172, 10.982, 18.4], [1.057, 1.199, 8.606], [6.973, 10.341, 8.617], [4.412, 6.795, 5.281], [4.245, 4.676, 7.783], [9.366, 8.758, 5.429], [4.045, 2.17, 8.366], [3.065, 3.509, 12.435], [7.913, 9.271, 6.009], [8.308, 4.665, 6.186], [7.144, 5.593, 5.382], [2.264, 9.379, 8.756], [6.069, 8.22, 11.141], [2.872, 6.86, 6.001], [5.365, 10.351, 8.259], [4.659, 6.51, 9.739], [7.734, 9.245, 7.658], [4.655, 10.927, 10.642], [6.051, 6.814, 5.796], [1.196, 2.311, 11.036], [7.751, 3.126, 6.16], [7.299, 9.303, 11.49], [4.588, 3.706, 17.472], [6.43, 2.204, 20.794], [8.725, 4.286, 14.743], [1.903, 3.441, 7.246], [9.01, 5.558, 12.386], [0.908, 4.65, 6.722], [0.443, 7.52, 12.621], [5.748, 6.637, 10.9], [0.64, 10.018, 6.74], [0.274, 8.526, 6.249], [4.538, 0.976, 7.408], [0.407, 1.207, 10.127], [1.712, 7.989, 5.611], [2.755, 6.675, 12.791], [5.537, 9.446, 18.587], [2.228, 7.164, 22.696], [9.735, 8.6, 13.674], [10.201, 3.669, 22.489], [9.386, 1.945, 16.275], [2.229, 10.665, 22.698], [5.479, 7.11, 20.284], [4.936, 1.97, 16.597], [8.845, 9.282, 20.142], [5.274, 3.694, 19.646], [10.338, 7.059, 18.98], [3.694, 10.663, 24.096], [6.359, 1.92, 22.994], [7.474, 3.672, 22.697], [4.946, 7.17, 22.512], [6.359, 8.918, 22.994], [7.115, 6.284, 13.971], [4.989, 1.917, 24.469], [3.698, 7.868, 19.767], [7.804, 5.42, 24.513], [2.381, 10.322, 14.858], [4.055, 2.685, 14.902], [5.017, 5.742, 18.822], [7.471, 10.67, 22.699], [1.053, 1.849, 20.813], [3.694, 3.663, 24.096], [8.951, 3.668, 24.077], [10.243, 8.919, 24.444], [7.803, 1.921, 24.512], [10.2, 7.168, 22.489], [3.693, 7.164, 24.094], [4.946, 10.669, 22.513], [6.787, 2.519, 16.115], [3.296, 7.102, 14.629], [2.546, 8.913, 24.512], [10.026, 3.557, 19.375], [2.546, 5.414, 24.512], [4.99, 8.915, 24.469], [1.114, 1.914, 22.977], [7.863, 10.674, 17.974], [1.538, 3.69, 19.738], [1.114, 5.413, 22.974], [6.45, 3.984, 13.054], [2.546, 1.913, 24.517], [8.496, 3.39, 20.484], [8.951, 7.167, 24.076], [1.812, 7.233, 19.972], [6.105, 5.272, 20.928], [10.244, 5.415, 24.445], [7.047, 5.358, 16.631], [10.242, 1.918, 24.444], [4.99, 5.417, 24.47], [1.365, 5.495, 20.872], [4.947, 3.67, 22.513], [9.808, 5.085, 17.034], [1.408, 0.757, 16.311], [10.431, 10.746, 20.412], [0.935, 8.874, 20.805], [2.229, 3.662, 22.698], [3.758, 9.042, 17.686], [1.114, 8.915, 22.974], [8.95, 10.668, 24.077], [5.125, 5.557, 16.888], [7.473, 7.169, 22.697], [8.79, 5.503, 20.841], [0.468, 10.066, 14.243], [7.804, 8.918, 24.511], [6.359, 5.419, 22.995], [10.199, 10.668, 22.489], [10.053, 8.69, 16.71], [3.481, 3.504, 20.141], [6.407, 8.876, 20.914], [0.553, 10.136, 10.587], [1.174, 5.047, 11.482], [8.852, 3.891, 10.39], [8.463, 9.813, 14.944], [0.713, 6.611, 17.071], [9.509, 6.86, 14.726], [1.912, 2.58, 18.091], [8.282, 3.765, 16.742], [1.766, 5.456, 18.38], [8.533, 2.626, 10.792], [4.413, 7.41, 16.518], [5.272, 2.044, 12.615], [6.56, 10.186, 12.614], [4.745, 5.488, 14.722], [8.704, 1.327, 20.333], [4.054, 9.013, 13.825], [4.51, 10.023, 12.166], [3.057, 0.981, 13.25], [5.502, 1.577, 18.574], [8.824, 7.354, 20.507], [2.244, 8.516, 15.603], [9.342, 1.595, 10.375], [9.572, 10.501, 16.398], [7.435, 3.647, 18.753], [6.41, 2.794, 12.382], [1.959, 7.973, 18.007], [7.335, 7.135, 19.265], [2.727, 10.537, 18.561], [6.756, 10.749, 19.586]]}, "run_times": ["melt and quench of 2 cells with the learned potential PET-MAD, 64 runs (173 atoms): 2,401 to 6,276 s each on 4 vCPUs (AMD EPYC, Intel Xeon).", "r²SCAN relaxation, 126 runs (173 atoms): 574 to 7,458 s each on 16 vCPUs (AMD EPYC, Intel Xeon).", "HSE06 single point, 4 runs (173 atoms): 693 to 2,666 s each on 16 vCPUs (AMD EPYC, Intel Xeon)."]}